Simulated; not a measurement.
{"series": "Capture at the levels of Lu_Hf–Ti_Hf in monoclinic HfO₂", "what_changes": "the charge", "about": "These values are gathered from the members' own records, and the series may have further members that aren't given here. A pair of members is compared in the methods that have both. The methods disagree on it if two put it in opposite orders, each by more than any stated margin, and it's otherwise too close to tell if one is within that margin. Signs are counted likewise. A percentage is null where the mean size is within the margin. Agreement between methods doesn't show that they're right.", "quantities": [{"quantity": "the level above the valence band, in eV", "methods_and_checks": ["DFT, in supercells of 120 to 224 sites, with the screened hybrid HSE06, r²SCAN with 1/ε∞ of exact exchange (DD-r²SCAN), the middle-range hybrid HISS and plain r²SCAN. Each has its own band edges and its own curves, along the line between the two charges' minima. A small v is a vacancy. HSE06's levels passed their lab check, missing 55 measured ones, mostly in Si, Ge and GaN, by 0.13 eV on average (10% of the gap), while HISS's and r²SCAN's failed it. HSE06's differences within a host missed by 0.14 eV, nearly their own mean size, its only three in oxides were about 0.4 eV too shallow, and no gate oxide or silicon nitride was checked."], "members": [{"member": "(+2/+1)", "note": "Its own record has further notes."}, {"member": "(+1/0)", "note": "Its own record has further notes."}, {"member": "(0/-1)", "note": "Its own record has further notes.", "HSE06": 0.51, "DD-r²SCAN": 0.99, "HISS": 1.02}, {"member": "(-1/-2)", "note": "Its own record has further notes.", "HSE06": 4.06, "DD-r²SCAN": 4.38, "HISS": 4.26, "r²SCAN": 3.62}, {"member": "(-2/-3)", "note": "Its own record has further notes. It's outside the gap in r²SCAN.", "HSE06": 5.53, "DD-r²SCAN": 5.88, "HISS": 6.1, "r²SCAN": 4.65}]}, {"quantity": "the mean of the two charges' relaxation energies, in eV", "methods_and_checks": ["DFT, in supercells of 120 to 224 sites, with the screened hybrid HSE06, r²SCAN with 1/ε∞ of exact exchange (DD-r²SCAN), the middle-range hybrid HISS and plain r²SCAN. Each has its own band edges and its own curves, along the line between the two charges' minima. A small v is a vacancy. These missed their lab check: 20 in HSE06, mostly in GaN, were too large by 0.17 eV on average (53% of their mean), as an offset and not a factor, though changes within a host were good to 28%."], "members": [{"member": "(+2/+1)", "note": "Its own record has further notes. HSE06's, DD-r²SCAN's and HISS's rest on an extended curve."}, {"member": "(+1/0)", "note": "Its own record has further notes. HSE06's, DD-r²SCAN's and HISS's rest on an extended curve."}, {"member": "(0/-1)", "note": "Its own record has further notes. HSE06's, DD-r²SCAN's and HISS's rest on an extended curve.", "HSE06": 1.22, "HISS": 1.5}, {"member": "(-1/-2)", "note": "Its own record has further notes.", "HSE06": 1.05, "DD-r²SCAN": 1.09, "HISS": 1.16, "r²SCAN": 0.9}, {"member": "(-2/-3)", "note": "Its own record has further notes. r²SCAN's rests on an extended curve.", "HSE06": 0.87, "DD-r²SCAN": 0.94, "HISS": 1.02}]}, {"quantity": "the classical barrier to capturing an electron, in eV, where the level is in the gap and the curves give one under 2.5", "methods_and_checks": ["DFT, in supercells of 120 to 224 sites, with the screened hybrid HSE06, r²SCAN with 1/ε∞ of exact exchange (DD-r²SCAN), the middle-range hybrid HISS and plain r²SCAN. Each has its own band edges and its own curves, along the line between the two charges' minima. A small v is a vacancy. These missed their lab check: half of 16 in HSE06 were 0.12 to 2.3 eV where the measured activation energy is under 0.09, so a high one doesn't show that the real capture is slow."], "members": [{"member": "(+2/+1)", "note": "Its own record has further notes. HSE06's is over 2.5."}, {"member": "(+1/0)", "note": "Its own record has further notes. HSE06's is over 2.5."}, {"member": "(0/-1)", "note": "Its own record has further notes. HSE06's is over 2.5."}, {"member": "(-1/-2)", "note": "Its own record has further notes. DD-r²SCAN's and r²SCAN's rest on an extended curve.", "HSE06": 0.08, "r²SCAN": 0.0}, {"member": "(-2/-3)", "note": "Its own record has further notes.", "DD-r²SCAN": 0.01, "HISS": 0.07}]}, {"quantity": "the classical barrier to capturing a hole, in eV, where the level is in the gap and the curves give one under 2.5", "methods_and_checks": ["DFT, in supercells of 120 to 224 sites, with the screened hybrid HSE06, r²SCAN with 1/ε∞ of exact exchange (DD-r²SCAN), the middle-range hybrid HISS and plain r²SCAN. Each has its own band edges and its own curves, along the line between the two charges' minima. A small v is a vacancy. These missed their lab check: half of 16 in HSE06 were 0.12 to 2.3 eV where the measured activation energy is under 0.09, so a high one doesn't show that the real capture is slow."], "members": [{"member": "(+2/+1)", "note": "Its own record has further notes. HSE06's and DD-r²SCAN's rest on an extended curve."}, {"member": "(+1/0)", "note": "Its own record has further notes. HSE06's, DD-r²SCAN's and HISS's rest on an extended curve."}, {"member": "(0/-1)", "note": "Its own record has further notes. HSE06's, DD-r²SCAN's and HISS's rest on an extended curve.", "HISS": 0.04}, {"member": "(-1/-2)", "note": "Its own record has further notes. HSE06's is over 2.5."}, {"member": "(-2/-3)", "note": "Its own record has further notes. HSE06's is over 2.5."}]}]}